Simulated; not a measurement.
{"formula": "BaCa4Mg", "space_group": "P4/mmm", "property": "magnetic ground state among collinear orders", "method": {"name": "r²SCAN", "program": "dft", "known_error": "On metals with no moment on V to Ni or in an f shell in our tests, it told rightly whether a magnet has a net moment or is an antiferromagnet in 4 of 7, gave moments to 7 of 18 that have no magnetic order, and made weak magnets' moments several times too large. Its competing phases and elements may have used any of our builds. Put on one zero, their energies agreed within 0.13 meV per atom in nine of ten, but about one magnetic run in fifty ended in another state."}, "notes": ["The moments are spins alone, and a site's is that within a sphere whose radius is about 0.4 of its atom's shortest bond.", "The polarisation is averaged over about 0.1 eV."], "caution": "Some of these results are doubtful; see the notes after them.", "values": {"magnetic_order": "ferrimagnetic", "kind_of_order_is_decided_in_this_method": false, "net_moment_μB_per_formula_unit": 0.02, "magnetisation_T": 0.001, "site_moments_μB": {"Ba": 0.06, "Mg": -0.05}, "spin_polarisation_at_fermi_level_percent": 25, "list_of_orders": [{"order": "weak moments", "energy_meV_per_magnetic_atom": 0}, {"order": "no moments", "energy_meV_per_magnetic_atom": 16.6}]}, "structure": {"cell": {"a": 4.017, "c": 15.931}, "sites": [["Ba", "1a", 0, 0, 0], ["Ca", "2g", 0, 0, 0.3783], ["Ca", "2h", 0.5, 0.5, 0.2042], ["Mg", "1d", 0.5, 0.5, 0.5]], "relaxed_in": "r²SCAN", "starting_structure": "a calculated one from the Alexandria database"}, "ground_state": {"method": "r²SCAN", "program": "dft", "energy_above_hull_meV_per_atom": 29}, "notes_on_the_results": {"notes": ["By their coarse meshes of k-points, the list's energies can be several meV off.", "The magnetic order is undecided, since the lowest states are too close to rank with confidence. The values are for one of them. Spins are parallel out to 8.03 Å, and opposed in all of the Ba–Mg pairs at 8.46 Å and in none of the Ba–Ba pairs at 8.98 Å. DFT often gives a metal weak moments that the real one lacks, so this one's may not be real.", "This is the lowest state found from two collinear starts. The list's distances and energies, per Ba or Mg atom, are from rougher runs with fewer k-points, on the structure relaxed from parallel spins. With the two compared states relaxed and with the full k-points, the best other state whose large spins aren't parallel, which has no moments, lies 3.8 meV per Ba or Mg atom higher."]}}